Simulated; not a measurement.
{"fragment": "CH4", "formula": "CH4", "face": "RuAl(110)", "about": "Part of a network of reactions for the thermal atomic layer deposition of RuAl on itself. The slab was cut from the crystal at rev-vdW-DF2's lattice (a = 2.993 Å), and is 6.3 Å thick, with its lowest 50% of atoms held and Al and Ru outermost. In rev-vdW-DF2 its surface energy is 42% above that of the lowest face that was tried, (100), at chemical potentials midway between those of the film's equilibria with its two neighbouring solids. In rev-vdW-DF2's tests of this slab with Cl, CO and an adatom, a finer k-mesh than the energies' moved an energy of adsorption by up to 0.007 eV (0.4%), a wider cell (where the site was the same) by 0.01 eV (0.6%), and more held layers by 0.05 eV (2.7%), where the percentages are of those energies' mean size. The clean slab has no moment in rev-vdW-DF2, but r²SCAN+rVV10 has a magnetic state that is 1 meV an atom lower, which isn't used.", "method": "Plane-wave PAW DFT. rev-vdW-DF2 made the structures and vibrations, from starts that learned potentials proposed, and r²SCAN+rVV10, optB88-vdW and RPBE are single points on those structures. optB88-vdW is close kin to rev-vdW-DF2, so their agreement shows little, and RPBE has no dispersion, so it binds large fragments too weakly. A star marks what is adsorbed. Each fragment is alone in its cell on a clean face, where a film that grows is crowded and rough. Energies are electronic, with no zero-point energy unless they say so. The slab is Al32Ru32, with its lowest 32 atoms held, in a cell of 1.01 nm² by 22.5 Å, with a dipole correction. Its k-mesh is 2×2 shifted for structures and 3×3 for energies, which are extrapolated from a Gaussian smearing of 0.2 eV. Each energy had a search for lower electronic states. rev-vdW-DF2's also tested for a magnet, and the other methods have spin only where it found one. Free molecules and solids were relaxed in rev-vdW-DF2 too, in cells and meshes of their own, and each method has one cutoff for them and the slab. Atoms count as bonded within 1.22 times the sum of their covalent radii plus 0.1 Å, and hollows of different stacking aren't told apart. Wavenumbers are with the slab held still, so by the reduced mass the stretch of a bond to one of its atoms is too low, by up to about half where that atom is much the lighter.", "search": "The learned potential PET-MAD relaxed 32 starts, which were made by docking it at random sites. It then tried 16 changes to the lowest. Another learned potential relaxed 96 more starts. DFT relaxed 5 of the proposed structures.", "known_errors": ["Against 9 binding energies of H, O and small molecules on Ru, Rh and Ir, derived from measurements, the mean absolute error was 0.33 eV (29% of the mean size) in rev-vdW-DF2, 0.49 (43%) in r²SCAN+rVV10, 0.33 (29%) in optB88-vdW and 0.29 (25%) in RPBE. In rev-vdW-DF2, all of them were too strong. RPBE's error is mostly that of NH₃ and two alkanes, which it binds too weakly or not at all. In rev-vdW-DF2, 7 differences between them of over 0.2 eV (0.61 on average) were 25% off, and 100% had the right sign. So rev-vdW-DF2 missed our pass mark (0.2 eV and 25%, with differences under 50% off and 85% right in sign). Trends between faces are barely tested. No measured case had a halogen, a precursor or a large ligand, or was on Mo or a compound.", "A random 75 early fragments were searched again, about three times as hard and from another seed. In rev-vdW-DF2 that found a state over 0.1 eV lower (3% of a mean formation energy) in 6 of them, by at most 0.8 eV. The larger ones among them had had about 50 to 65 starts on PET-MAD, where later ones have 112."], "adsorption_energy_eV": {"reaction": "CH4(g) → CH4*", "rev-vdW-DF2": -0.2, "r²SCAN+rVV10": -0.25, "optB88-vdW": -0.22, "RPBE": 0.13, "range": "0.38 eV, 190% of their mean size (0.05 eV without RPBE)", "signs": "differ, but only by RPBE's"}, "desorption": {"about": "Whole, by detailed balance with an ideal gas, assuming that every collision sticks with no barrier, on 15 sites a nm². It may react sooner. The adsorbate's atoms vibrate harmonically on a rigid slab, with imaginary modes and those under 50 cm⁻¹ raised to that, which understates the entropy of what is loosely bound.", "°C": [200, 300, 400], "rev-vdW-DF2_zero_point_change_on_adsorbing_eV": 0.01, "free_energy_of_adsorption_at_10_Pa_eV": {"rev-vdW-DF2": [0.65, 0.82, 0.98], "r²SCAN+rVV10": [0.6, 0.76, 0.93], "optB88-vdW": [0.63, 0.8, 0.96]}, "log10_rate_constant_per_s": {"rev-vdW-DF2": [11.3, 11.5, 11.6], "r²SCAN+rVV10": [10.7, 11.0, 11.2], "optB88-vdW": [11.0, 11.3, 11.4], "range": [0.6, 0.5, 0.4]}, "unbound_at_this_structure_or_too_weakly_bound_for_a_rate_in": ["RPBE"]}, "in_rev-vdW-DF2": {"bonded": "no bond to the slab", "bonds_to_the_slab_Å": "none, and the nearest contact is 2.16 Å", "own_bonds_Å": {"C1–H2": 1.1, "C1–H3": 1.12, "C1–H4": 1.09, "C1–H5": 1.1}, "bader_charge_e": -0.01, "bader_charges_e": {"C1": -0.02, "H2": 0.02, "H3": -0.04, "H4": 0.01, "H5": 0.02}, "work_function_eV": {"clean": 4.91, "with_it": 4.65}, "largest_move_of_a_slab_atom_Å": 0.06, "wavenumbers_cm-1": "34 50 67 85 151 246 1217 1252 1293 1463 1468 2703 2978 3066 3072", "structure_Å": "C1 0.00 0.00 3.12; H2 0.91 -0.29 3.65; H3 0.31 0.46 2.15; H4 -0.64 -0.87 2.96; H5 -0.54 0.77 3.68"}, "run_times": ["a search for a fragment's poses with the learned potential PET-MAD (69 atoms): 137 s on 16 vCPUs (Intel Xeon).", "relaxations with a learned potential, and not DFT (69 atoms): 8 s on one shared H100.", "rev-vdW-DF2 relaxation of a slab, 6 runs (64 to 69 atoms): 22 to 218 s each on 16 vCPUs (AMD EPYC, Intel Xeon).", "rev-vdW-DF2 single point on a slab, with a search for lower electronic states, 3 runs (64 to 69 atoms): 40 to 566 s each on 16 vCPUs (AMD EPYC, Intel Xeon).", "r²SCAN+rVV10 single point on a slab, with a search for lower electronic states, 2 runs (64 to 69 atoms): 60 to 224 s each on 16 vCPUs (AMD EPYC, Intel Xeon).", "optB88-vdW single point on a slab, with a search for lower electronic states, 2 runs (64 to 69 atoms): 38 to 61 s each on 16 vCPUs (AMD EPYC, Intel Xeon).", "RPBE single point on a slab, with a search for lower electronic states, 2 runs (64 to 69 atoms): 21 to 22 s each on 16 vCPUs (AMD EPYC, Intel Xeon).", "rev-vdW-DF2 force constants of an adsorbate by finite differences in the DFT code (69 atoms): 383 s on 16 vCPUs (Intel Xeon)."]}